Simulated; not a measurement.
{"material": "amorphous SiO₂/largely crystalline HfO₂ with an oxide layer of 75% Th and 25% Mo", "family": "dipole layers between amorphous silica and largely crystalline hafnia", "design": {"dopant": "Mo", "codopant": "Th", "share": 75}, "added_cations_1e14_per_cm2": {"Mo": 1.81, "Th": 5.44}, "method": "Learned potentials made this structure. NEP89 quenched the two films, and PET-MAD relaxed them, and then, with every mass set to 25 u, melted the middle of the stack at 5000 K, held it at 3200 K for 4.5 ps, cooled it to 1400 K in 9 ps and then to 100 K, and relaxed it. r²SCAN at 500 eV (PAW, Γ point, dipole correction) then relaxed it for up to 12 steps, towards 0.12 eV/Å. Atoms tagged 0 stayed where the potentials put them, and those tagged 2 moved as one body. The undoped stacks' and crystalline oxides' values were calculated beforehand in the DFT code, with the same PAW files. A threshold shift is the vacuum step of a blank, which is the same stack with a layer of HfO₂, less this stack's.", "check_against_measurements": "This method missed its check: for six elements, differences between mean shifts were 0.32 V off, where 0.25 was allowed and predicting no change gives 0.44. That supports a large change's direction, and not its size. The other quantities are unchecked. No measured shift was compared for Mo. No measured shift was compared for Th.", "limits": "There is no silicon channel, gate metal or fixed charge, and the layer was put at the interface by hand. The potentials have no explicit long-range electrostatics. PET-MAD's energies favour large dipoles more than r²SCAN's do, so it probably exaggerates differences between layers. The slab's free faces can set its gap. The melt's height is fixed by an assumed volume for each oxide, which the added thickness mostly repeats.", "note": "This is one small glass. Its step scatters from glass to glass by 0.6 to 1.2 V, depending on the layer, so only the mean of many is a prediction. A state's shares are as the DFT code divides it among the atoms, and another division would give other shares.", "zero_of_the_shifts": "The blank only adds HfO₂ to HfO₂, which should shift nothing, yet its vacuum step lies 0.26 ± 0.05 V from that of the stack with no layer, for an unknown cause. So the zero of these shifts is unsure by about that much, and those from the blank were mostly more negative than the measured ones.", "threshold_shift_of_all_cells_V": {"mean": -0.302, "standard_error": 0.068, "cells": 125, "mean_from_the_stack_with_no_layer": -0.033}, "r2SCAN": {"vacuum_step_hafnia_less_silica_eV": -1.649, "slab_gap_eV": 3.019, "highest_filled_state_shares": {"Si": 0.02, "O": 0.94, "Hf": 0.0, "Th": 0.04, "Mo": 0.0}, "lowest_empty_state_shares": {"Si": 0.01, "O": 0.41, "Hf": 0.03, "Th": 0.01, "Mo": 0.55}, "threshold_shift_V": -0.146, "largest_force_left_eV_per_angstrom": 0.35, "dopants": {"Mo": {"effective_coordination_number": 4.01, "oxygen_bond_angstrom": 1.78, "share_of_its_oxygens_on_Si": 0.11, "share_of_its_oxygens_on_Hf": 0.44}, "Th": {"effective_coordination_number": 5.49, "oxygen_bond_angstrom": 2.328, "share_of_its_oxygens_on_Si": 0.52, "share_of_its_oxygens_on_Hf": 0.3}}, "Si_O_Si_bridges": 42, "oxygens_on_one_Si": 13, "O_O_bonds": 0}, "structure_from_the_learned_potentials": {"cell_angstrom": [10.5, 10.5, 30.0], "elements": "Si O O Si O O Si O O O O O O O O O O O Si Si O Si O O O O Si Si O O Si O O Si Si O Si O Si Si O O O O Si Si O O O O O O O Si Si O O O Si Si Si O O Si O O O Si O O O Si O O O O Hf O O O O Hf O O O O Hf O O O O O O Hf O Hf O O Hf O O O O Hf Hf Hf Hf Hf O Hf Hf Hf Hf O Hf Hf Hf O Hf O O O O Hf O Hf O O O O O O O O O O Hf O O Hf O Hf O O Th Mo O O O O O Th O O Th O O O Th O O O Th O O O Mo O Th O", "tags": "00100110100011011001000010011011101100100111100001101101110010010111010111121121111211222212122221221222112121112122112211122111221212221122211211111111111111111111111111", "positions_angstrom": [[9.808, 4.388, 6.139], [6.827, 3.411, 7.933], [0.832, 9.813, 14.635], [0.954, 9.727, 6.587], [6.502, 7.398, 5.591], [4.818, 6.818, 10.097], [2.994, 4.498, 9.348], [2.878, 5.903, 8.495], [8.72, 7.622, 9.902], [0.759, 0.532, 5.601], [5.803, 4.938, 6.143], [9.678, 7.114, 7.595], [3.562, 7.278, 15.716], [4.801, 0.5, 12.037], [9.866, 4.404, 7.754], [2.977, 8.35, 9.288], [7.509, 1.019, 11.79], [4.779, 7.23, 7.428], [6.358, 0.833, 6.575], [8.143, 10.251, 10.853], [8.28, 4.0, 5.745], [10.03, 7.358, 6.032], [0.396, 3.266, 5.647], [7.738, 0.859, 7.474], [6.523, 4.406, 10.263], [0.888, 8.255, 5.906], [6.811, 3.658, 6.337], [9.656, 6.665, 10.939], [3.329, 6.414, 12.507], [4.859, 0.7, 7.291], [0.06, 4.263, 9.235], [2.629, 9.382, 12.261], [3.762, 3.83, 13.499], [3.263, 0.778, 7.725], [5.821, 3.386, 9.221], [5.96, 6.046, 12.222], [3.914, 7.117, 8.771], [10.159, 9.804, 7.609], [6.036, 0.792, 11.035], [6.037, 6.415, 6.786], [4.265, 3.652, 8.752], [7.185, 3.908, 12.795], [5.761, 1.953, 9.978], [1.592, 3.771, 9.026], [4.158, 9.667, 12.744], [0.844, 1.93, 6.452], [7.196, 6.24, 7.945], [6.655, 10.052, 5.594], [10.175, 5.834, 5.465], [0.865, 1.11, 11.262], [0.018, 5.728, 9.926], [2.39, 1.992, 7.015], [0.188, 7.37, 11.969], [2.708, 4.709, 12.558], [7.415, 8.677, 5.988], [9.039, 9.445, 11.865], [9.991, 3.232, 10.39], [3.058, 0.763, 9.322], [9.21, 0.554, 8.121], [8.287, 7.394, 8.363], [0.33, 2.592, 11.675], [6.299, 2.237, 5.73], [8.869, 8.301, 5.344], [4.703, 6.897, 11.721], [10.222, 1.77, 7.651], [8.501, 5.753, 11.617], [6.636, 9.935, 10.275], [7.059, 5.032, 11.642], [7.6, 8.695, 7.63], [9.131, 0.312, 9.691], [2.43, 9.941, 7.255], [7.53, 4.25, 14.331], [6.322, 0.122, 21.03], [10.045, 1.512, 15.664], [2.962, 8.171, 20.738], [6.256, 9.053, 24.645], [6.012, 4.12, 19.255], [7.652, 0.068, 18.488], [2.758, 9.056, 24.647], [6.794, 3.081, 15.152], [9.847, 5.705, 21.001], [10.246, 7.79, 17.677], [6.845, 5.741, 14.785], [4.503, 6.65, 22.643], [2.276, 5.15, 16.999], [6.143, 8.296, 16.16], [4.501, 2.652, 24.219], [9.755, 6.614, 24.604], [1.005, 9.375, 22.834], [2.755, 3.801, 24.656], [4.831, 2.812, 20.065], [6.252, 1.36, 24.59], [4.49, 10.318, 18.836], [2.755, 10.49, 23.113], [0.997, 1.404, 22.634], [6.257, 10.491, 23.117], [4.501, 1.4, 22.633], [10.088, 9.656, 17.132], [9.756, 10.494, 23.12], [9.756, 9.058, 24.651], [0.128, 2.908, 20.073], [4.506, 9.373, 22.828], [8.005, 1.404, 22.637], [4.507, 7.906, 24.223], [0.734, 1.129, 20.434], [7.862, 9.647, 20.11], [1.002, 2.652, 24.224], [4.509, 6.889, 20.429], [6.25, 3.801, 24.646], [1.231, 6.788, 20.542], [7.921, 6.486, 20.556], [9.916, 4.358, 18.97], [8.008, 7.907, 24.224], [0.509, 5.99, 18.746], [6.253, 5.241, 23.123], [2.754, 5.242, 23.129], [2.692, 9.415, 19.041], [3.631, 7.575, 18.392], [1.006, 7.908, 24.229], [9.753, 1.362, 24.594], [6.149, 5.399, 21.001], [1.384, 0.586, 18.619], [6.388, 7.931, 20.388], [9.755, 5.244, 23.13], [8.008, 6.652, 22.642], [1.063, 0.333, 16.419], [8.484, 8.09, 14.453], [2.68, 0.344, 20.87], [8.006, 4.126, 22.837], [8.009, 9.375, 22.831], [8.82, 7.928, 19.478], [2.755, 6.613, 24.6], [4.148, 9.82, 14.352], [2.751, 1.359, 24.585], [1.004, 4.128, 22.842], [6.258, 6.611, 24.594], [4.586, 9.678, 16.265], [1.676, 5.328, 13.888], [4.5, 4.124, 22.831], [8.003, 2.655, 24.224], [9.752, 3.803, 24.656], [4.634, 0.968, 20.465], [0.571, 7.225, 15.943], [1.001, 6.655, 22.646], [1.492, 7.585, 14.0], [7.474, 7.259, 15.55], [8.438, 6.88, 16.968], [1.45, 3.609, 12.244], [5.021, 8.392, 12.278], [3.252, 4.613, 10.937], [5.256, 0.99, 16.301], [0.48, 3.61, 15.09], [9.978, 2.342, 13.067], [7.981, 4.907, 19.257], [1.688, 9.834, 10.261], [6.597, 2.96, 17.847], [7.688, 0.254, 15.031], [9.062, 4.54, 14.65], [7.842, 1.516, 16.785], [9.897, 3.596, 17.2], [9.654, 10.492, 20.885], [2.795, 5.611, 20.894], [4.431, 2.877, 15.333], [4.804, 5.594, 18.77], [2.705, 9.646, 16.898], [2.244, 2.089, 15.789], [3.689, 6.114, 17.059], [4.832, 4.887, 16.371], [9.356, 0.202, 13.728], [0.931, 8.385, 19.254]]}, "structure_after_r2SCAN": {"cell_angstrom": [10.5, 10.5, 30.0], "elements": "Si O O Si O O Si O O O O O O O O O O O Si Si O Si O O O O Si Si O O Si O O Si Si O Si O Si Si O O O O Si Si O O O O O O O Si Si O O O Si Si Si O O Si O O O Si O O O Si O O O O Hf O O O O Hf O O O O Hf O O O O O O Hf O Hf O O Hf O O O O Hf Hf Hf Hf Hf O Hf Hf Hf Hf O Hf Hf Hf O Hf O O O O Hf O Hf O O O O O O O O O O Hf O O Hf O Hf O O Th Mo O O O O O Th O O Th O O O Th O O O Th O O O Mo O Th O", "tags": "00100110100011011001000010011011101100100111100001101101110010010111010111121121111211222212122221221222112121112122112211122111221212221122211211111111111111111111111111", "positions_angstrom": [[9.808, 4.388, 6.139], [6.827, 3.411, 7.933], [0.745, 9.79, 14.413], [0.954, 9.727, 6.587], [6.502, 7.398, 5.591], [4.825, 6.814, 10.074], [2.978, 4.488, 9.31], [2.878, 5.903, 8.495], [8.717, 7.616, 9.879], [0.759, 0.532, 5.601], [5.803, 4.938, 6.143], [9.678, 7.114, 7.595], [3.385, 7.287, 15.486], [4.761, 0.578, 12.051], [9.866, 4.404, 7.754], [2.986, 8.35, 9.24], [7.463, 1.005, 11.731], [4.779, 7.23, 7.428], [6.358, 0.833, 6.575], [7.997, 10.2, 10.778], [8.28, 4.0, 5.745], [10.03, 7.358, 6.032], [0.396, 3.266, 5.647], [7.738, 0.859, 7.474], [6.569, 4.548, 10.15], [0.888, 8.255, 5.906], [6.811, 3.658, 6.337], [9.739, 6.722, 10.861], [3.458, 6.409, 12.498], [4.859, 0.7, 7.291], [0.091, 4.256, 9.209], [2.64, 9.363, 12.138], [3.678, 3.912, 13.592], [3.263, 0.778, 7.725], [5.83, 3.455, 9.214], [6.13, 6.201, 12.112], [3.914, 7.117, 8.771], [10.159, 9.804, 7.609], [5.966, 0.858, 11.017], [6.037, 6.415, 6.786], [4.265, 3.652, 8.752], [7.203, 3.923, 12.59], [5.739, 2.071, 10.03], [1.6, 3.746, 8.943], [4.134, 9.697, 12.678], [0.844, 1.93, 6.452], [7.196, 6.24, 7.945], [6.655, 10.052, 5.594], [10.175, 5.834, 5.465], [0.73, 0.981, 11.259], [0.084, 5.73, 9.886], [2.39, 1.992, 7.015], [0.307, 7.593, 11.703], [2.681, 4.687, 12.52], [7.415, 8.677, 5.988], [8.732, 9.3, 11.832], [10.047, 3.219, 10.363], [3.022, 0.749, 9.315], [9.21, 0.554, 8.121], [8.287, 7.394, 8.363], [0.33, 2.501, 11.638], [6.299, 2.237, 5.73], [8.869, 8.301, 5.344], [4.783, 6.95, 11.695], [10.222, 1.77, 7.651], [8.646, 5.78, 11.605], [6.483, 10.012, 10.173], [7.159, 5.129, 11.526], [7.6, 8.695, 7.63], [9.067, 0.233, 9.674], [2.43, 9.941, 7.255], [7.45, 4.25, 14.145], [6.169, 0.061, 20.744], [9.931, 1.484, 15.45], [2.814, 8.118, 20.453], [6.108, 9.031, 24.356], [5.84, 4.09, 19.016], [7.593, 0.228, 18.286], [2.61, 9.034, 24.358], [6.612, 3.133, 14.924], [9.696, 5.673, 20.707], [10.134, 7.732, 17.36], [6.855, 5.782, 14.506], [4.355, 6.628, 22.354], [2.5, 4.837, 16.571], [6.019, 8.298, 16.01], [4.353, 2.63, 23.93], [9.606, 6.592, 24.315], [0.857, 9.353, 22.545], [2.606, 3.779, 24.367], [4.759, 2.766, 19.912], [6.104, 1.337, 24.301], [4.343, 10.323, 18.506], [2.607, 10.468, 22.824], [0.849, 1.382, 22.345], [6.109, 10.468, 22.828], [4.352, 1.378, 22.344], [9.955, 9.578, 16.842], [9.608, 10.472, 22.831], [9.608, 9.036, 24.362], [0.031, 2.896, 19.862], [4.358, 9.351, 22.539], [7.857, 1.381, 22.348], [4.358, 7.884, 23.934], [0.595, 1.108, 20.175], [7.747, 9.645, 19.814], [0.854, 2.63, 23.935], [4.38, 6.858, 20.157], [6.101, 3.779, 24.357], [1.092, 6.728, 20.249], [7.774, 6.46, 20.255], [9.784, 4.316, 18.746], [7.859, 7.884, 23.935], [0.452, 5.875, 18.455], [6.105, 5.219, 22.834], [2.605, 5.22, 22.84], [2.528, 9.38, 18.786], [3.65, 7.612, 18.118], [0.857, 7.886, 23.94], [9.605, 1.34, 24.305], [6.004, 5.397, 20.737], [1.209, 0.542, 18.371], [6.237, 7.888, 20.065], [9.607, 5.222, 22.841], [7.86, 6.63, 22.352], [0.95, 0.314, 16.2], [8.396, 8.178, 14.372], [2.548, 0.303, 20.584], [7.857, 4.104, 22.548], [7.861, 9.353, 22.542], [8.697, 7.921, 19.229], [2.607, 6.591, 24.311], [4.026, 9.716, 14.277], [2.603, 1.337, 24.296], [0.856, 4.106, 22.553], [6.11, 6.588, 24.305], [4.494, 9.698, 16.201], [1.504, 5.398, 13.539], [4.352, 4.101, 22.542], [7.855, 2.633, 23.934], [9.604, 3.781, 24.367], [4.501, 0.921, 20.184], [0.538, 7.114, 15.729], [0.853, 6.633, 22.357], [1.581, 7.667, 13.837], [7.358, 7.28, 15.379], [8.312, 6.806, 16.782], [1.53, 3.365, 12.305], [5.063, 8.473, 12.191], [3.136, 4.612, 10.911], [5.112, 1.006, 16.054], [0.436, 3.552, 14.829], [9.89, 2.332, 12.968], [7.82, 4.819, 19.006], [1.623, 9.75, 10.182], [6.053, 3.028, 17.434], [7.566, 0.326, 14.902], [8.967, 4.416, 14.572], [7.722, 1.681, 16.535], [9.621, 3.452, 17.05], [9.514, 10.474, 20.613], [2.633, 5.562, 20.654], [4.305, 3.013, 15.49], [4.5, 5.449, 18.614], [2.551, 9.596, 16.679], [2.073, 2.071, 15.642], [3.658, 6.139, 16.804], [5.042, 5.279, 16.182], [9.238, 0.138, 13.584], [0.824, 8.303, 18.936]]}, "run_times": ["melt and quench of 2 cells with the learned potential PET-MAD, 64 runs (170 atoms): 2,316 to 6,025 s each on 4 vCPUs (AMD EPYC, Intel Xeon).", "r²SCAN relaxation, 127 runs (170 atoms): 137 to 1,621 s each on 16 vCPUs (AMD EPYC, Intel Xeon).", "HSE06 single point, 4 runs (170 atoms): 528 to 2,302 s each on 16 vCPUs (AMD EPYC, Intel Xeon)."]}